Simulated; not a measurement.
{"formula": "GaAs", "crystal": "GaAs", "space_group": "F-43m", "property": "how much a point defect lowers the lattice thermal conductivity", "of": {"defect": "Si between the atoms", "charge": 0, "unpaired_electrons": 0, "masses_amu": {"Si": 28.1}, "1e20_per_cm3_as_percent_of_the_atoms": 0.23}, "series": ["Defects between the atoms in GaAs, at a charge of 0, as scatterers of heat", "Si between the atoms in GaAs, at each charge, as a scatterer of heat", "Si between the atoms in different crystals, at a charge of 0, as a scatterer of heat"], "method": {"programs": "VASP 6.6.1 for the forces, phono3py 4.13 for three-phonon scattering and the Boltzmann equation, FourPhonon 1.3 for four-phonon scattering, and our own scripts for the sum over the three lowest branches, isotope scattering (by Tamura's formula), relaxations, force constants and T-matrix", "steps": ["The defect's spin and starting structure were taken from a separate search of ours in VASP, among several structures. ", "It was relaxed in r²SCAN in supercells of 64 and 216 sites, and from r²SCAN's structure in HSE06 and in PBEsol in 64, each at that method's own lattice constants. Since one k-point can distort a defect in the small supercell, r²SCAN relaxed it there with 4 symmetric ones, and the force that one alone then leaves was taken out of the other two methods' relaxations. Its distances and stretching constants are given for the large supercell in r²SCAN, and for the small one in the other two.", "In each of those, force constants were calculated for the guest and its first neighbours, and for any far-moved or spin-bearing atoms and their neighbours, by moves of ±0.02 Å, with symmetry used for equivalent atoms. HSE06 and PBEsol take the change from the small supercell to the large one from r²SCAN. Further out, to about 11 Å, the change in the force constants comes from the defect's strain and the pure crystal's third-order constants.", "Each phonon's rate of scattering is the T-matrix's, which holds to all orders for one defect in an endless crystal (after Mingo and others, 2010). It's averaged over the defect's orientations, multiplied by the concentration, and added to the phonon's other rates. A rate that is given for a frequency is a weighted mean over the phonons within about 12% of it, each scaled to it as the fourth power (or within about 20% and as the square, for the pure crystal's). So near a sharp resonance it can be far from the rate at that very frequency. Mass and bonds interfere, so their separate parts don't add up to the whole. A resonance here is a frequency at which one scattering channel's phase shift rises through an odd multiple of π/2, where that channel scatters as strongly as it can. It may be sharp or very broad, and is counted only if the shift goes on by at least 0.1π before it falls back. The shifts are found with the crystal's spectrum smoothed over about 0.2% of its highest frequency, so a resonance that needs a sharper feature of that spectrum, such as a flat band's edge, isn't counted. In 200 tests on coarser grids of frequencies and wavevectors, 96% gave the same result within 3%. In the others the lowest resonance moved by up to 60%, or was found on only one grid.", "The pure crystal was relaxed in each method, at 0 K and with no thermal expansion. HSE06's was relaxed in r²SCAN with the hybrid's change in the forces and stress added, as found in a supercell of 64 atoms.", "Its harmonic force constants come from moving each atom by ±0.02 Å, in r²SCAN in a supercell of 216 atoms. HSE06's and PBEsol's are those, plus the method's own difference from r²SCAN in 64 atoms. Each supercell has one k-point, away from Γ, and a cutoff of 420 eV. The host's Ga has its d shell in the PAW core. The dipoles' long-range part has VASP's Born charges in PBEsol, and the electronic permittivity in r²SCAN from our DFT code. It's multiplied by 1.01 in HSE06 and 0.88 in PBEsol, as fitted to their distant force constants.", "Its third- and fourth-order constants were fitted to the forces in small, randomly shaken supercells, in r²SCAN and in PBEsol. HSE06 has no fit of its own. It takes r²SCAN's, with the third order multiplied by 1.03, the ratio of the two methods' cubic forces in one shaken supercell.", "The conductivity is the lattice's alone, with three-phonon, four-phonon and natural isotope scattering, and is a mean over directions unless one is named. Relaxation times were summed over a mesh of 29,791 wavevectors, except in the three lowest branches, which our own script summed over 6,000 distinct ones that crowd towards Γ. There the three- and four-phonon rates are interpolated, with the three-phonon ones near Γ calculated on meshes two and four times as fine. For longer waves than were calculated, both are taken to fall as the square of the frequency. What the full solution of the Boltzmann equation adds to the relaxation times' result was taken from a mesh of 9,261 wavevectors, and the tunnelling between branches was added."], "known_error": "This method missed our pass mark against measurements at 300 K. For 11 impurities that give few free carriers, r²SCAN's added thermal resistivity is typically off by a factor of 1.6, either way, where the mark was 1.5. The worst three are off by 2.5 to 3, and the conductivity itself typically by 22%. Of 21 pairs of their samples that differ clearly, 15 are in the right order. A twelfth impurity gave no result. No interstitial is in that check. The change in the force constants is cut off beyond the nearest atoms, in every method alike. Against r²SCAN's own forces for a frozen sound wave, on ten dopants, that put the bonds' part of the scattering off by about 10% in the middle of the acoustic band, and by a typical factor of 1.5 (2.7 at worst) at the lowest frequencies tested, either way. Against published calculations of 12 defects, r²SCAN's added resistivity is within 40% for nine. For three shallow dopants it's about two to four times smaller than theirs, which we haven't explained."}, "structure": {"host": {"sites_in_r²SCAN": [["Ga", "4a", 0.0, 0.0, 0.0], ["As", "4c", 0.25, 0.25, 0.25]], "starting_structure": "a measured one from the Crystallography Open Database"}, "the_guest's_place_in_r²SCAN_as_fractions_of_the_cell": [0.241, 0.753, 0.707], "nearby_atoms_in_r²SCAN_in_Å_from_the_guest_with_x_along_a_and_y_in_the_plane_of_a_and_b": [["Si", 0.0, 0.0, 0.0], ["Ga", -1.39, -1.45, -1.24], ["As", 2.16, -0.88, 0.44], ["Ga", 1.37, 1.48, -1.3], ["Ga", -1.23, 1.28, 1.66], ["Ga", 1.46, -1.34, 2.58], ["As", -2.81, -0.02, -2.64], ["As", -2.72, 2.76, 0.27], ["As", 0.02, -2.87, -2.68], ["As", 2.89, 0.02, -2.66], ["As", 0.02, 2.91, -2.7], ["As", 2.84, 2.8, 0.21], ["As", -2.8, -2.85, 0.21], ["As", -2.78, -0.02, 3.09], ["As", 0.06, 2.82, 3.11], ["As", 3.01, -3.06, -0.12]]}, "notes": {"on all the methods": ["These values are for this defect alone, spread at random, with no clusters or precipitates. The higher concentrations may be far more than the crystal can dissolve.", "Spin–orbit coupling is left out.", "In r²SCAN, the added resistivity at 1e20 per cm³ changes by 1.2% without the finest mesh of wavevectors, by relaxation times.", "In the small supercell, one k-point leaves a force of up to 0.19 eV/Å in r²SCAN on the structure that was relaxed with several. So the defect feels its periodic images strongly there, and the other methods' differences from r²SCAN are less sure.", "The pure crystal's own force constants and scattering rates were calculated once beforehand, in 113 core-hours, which the runs below leave out."], "on r²SCAN": ["So only the large supercell's force constants are used."]}, "run_times": ["r²SCAN relaxation in VASP, 6 runs (65 to 217 atoms): 430 to 1,601 s each on 32 vCPUs (AMD EPYC, Intel Xeon).", "r²SCAN relaxation in VASP (65 atoms): 68 s on 16 vCPUs (Intel Xeon).", "r²SCAN force constants in VASP, 2 runs (65 atoms): 316 to 2,674 s each on 16 vCPUs (AMD EPYC, Intel Xeon).", "the change in the force constants, and the supercell's stability, 4 runs: 1 to 3 s each on 4 vCPUs (AMD EPYC, Intel Xeon).", "r²SCAN force constants in VASP, 15 runs (217 atoms): 887 to 2,403 s each on 32 vCPUs (AMD EPYC, Intel Xeon).", "the T-matrix, and the Boltzmann equation in phono3py: 250 s on 16 vCPUs (AMD EPYC).", "the scattering's phase shifts, for any resonances: 95 s on 16 vCPUs (AMD EPYC).", "HSE06 relaxation in VASP, 2 runs (65 atoms): 678 to 1,109 s each on 16 vCPUs (AMD EPYC).", "HSE06 force constants in VASP, 2 runs (65 atoms): 1,788 to 1,840 s each on 16 vCPUs (AMD EPYC, Intel Xeon).", "PBEsol relaxation in VASP, 2 runs (65 atoms): 103 to 141 s each on 16 vCPUs (Intel Xeon).", "PBEsol force constants in VASP (65 atoms): 631 s on 16 vCPUs (AMD EPYC)."]}